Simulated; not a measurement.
{"formula": "W2FeIr9", "space_group": "P4/mmm", "property": "altermagnetism and spin splitting", "method": {"name": "r²SCAN", "program": "dft", "known_error": "Its classing of a given order agreed with a second analysis for all 137 antiferromagnets in our tests, so it is as sure as the calculated order and structure."}, "notes": ["In the calculated order, spins are opposed in half of the Fe–Fe pairs at 3.85 Å and in all at 5.45 Å. The real crystal's pattern can be another.", "The values leave out spin–orbit coupling.", "The remaining notes are on the crystal's structure and ground state.", "r²SCAN can give a metal moments that are too large, or that the real one lacks, and can choose the wrong order."], "values": {"is_altermagnet": false, "largest_spin_moment_within_a_sphere_μB": 3.47}, "structure": {"cell": {"a": 3.854, "c": 11.562}, "sites": [["W", "2g", 0, 0, 0.3265], ["Fe", "1a", 0, 0, 0], ["Ir", "1c", 0.5, 0.5, 0], ["Ir", "2e", 0, 0.5, 0.5], ["Ir", "2h", 0.5, 0.5, 0.3343], ["Ir", "4i", 0, 0.5, 0.1692]], "relaxed_in": "r²SCAN", "starting_structure": "a calculated one from the Alexandria database"}, "ground_state": {"method": "r²SCAN", "program": "dft", "energy_above_hull_meV_per_atom": 0, "magnetic_order": "antiferromagnetic"}, "notes_on_the_results": {"notes": ["It isn't an altermagnet, since a translation takes one spin's atoms to the other's, which makes the two spins' bands the same at every k-point. None of the orders that were searched is one."]}}